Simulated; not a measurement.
{"formula": "CaLaMnSnO6", "space_group": "P1", "property": "magnetic ground state among collinear orders", "method": {"name": "r²SCAN+U (U = 1.7 eV on Mn)", "program": "dft", "known_error": "On oxides and halides with a U in our tests, it told rightly whether a magnet has a net moment or is an antiferromagnet in 158 of 184, missed measured ordered moments by 0.3 μB on average, and gave an order to 10 of 11 that really have none. Its competing phases and elements may have used one too. Put on one zero, their energies agreed within 0.13 meV per atom in nine of ten, but about one magnetic run in fifty ended in another state."}, "notes": ["The moments are spins alone, and a site's is that within a sphere whose radius is about 0.4 of its atom's shortest bond.", "A label such as Mn2 counts that element's sites, in the structure's order.", "The values with spin–orbit coupling rest on a further run, with no atom moved and the spins started along c. All the others leave it out.", "In our tests on oxides, the gap in r²SCAN with a U missed measured ones by 0.5 eV on average, and was about as often too wide as too narrow.", "With a U, an order of the d orbitals can distort a crystal far more than it really does."], "caution": "Some of these results are doubtful; see the notes after them.", "values": {"magnetic_order": "ferromagnetic", "kind_of_order_is_decided_in_this_method": false, "net_moment_μB_per_formula_unit": 4.0, "magnetisation_T": 0.37, "site_moments_μB": {"Mn2": 3.35, "Mn1": 3.35, "O2": 0.04, "O11": 0.04, "O3": 0.04, "O10": 0.04}, "with_spin_orbit": {"sizes_of_spin_moments_μB": {"Mn": 3.35}, "net_spin_moment_μB_per_formula_unit": 4.0}, "without_it_on_the_same_k_points": {"sizes_of_spin_moments_μB": {"Mn": 3.35}, "net_spin_moment_μB_per_formula_unit": 4.0}, "list_of_orders_from_another_structure_or_filling": [{"order": "spins opposed in all of the Mn–Mn pairs at 5.54 Å and 1/3 at 5.57 Å", "energy_meV_per_magnetic_atom": -0.2}, {"order": "parallel spins", "energy_meV_per_magnetic_atom": 0}, {"order": "spins opposed in none of the Mn–Mn pairs at 5.54 Å and all at 5.57 Å", "energy_meV_per_magnetic_atom": 0.2}, {"order": "spins opposed in half of the Mn–Mn pairs at 5.54 Å and 2/3 at 5.57 Å", "energy_meV_per_magnetic_atom": 0.4}]}, "structure": {"cell": {"a": 5.617, "b": 5.745, "c": 7.746, "alpha": 89.4, "beta": 89.52, "gamma": 86.14}, "sites": [["Ca", "1a", 0, 0, 0], ["Ca", "1a", 0.4891, 0.6028, 0.4982], ["La", "1a", 0.0069, 0.0951, 0.5012], ["La", "1a", 0.5189, 0.509, 0.0011], ["Mn", "1a", 0.0059, 0.5537, 0.2522], ["Mn", "1a", 0.5034, 0.0508, 0.7513], ["Sn", "1a", 0.0071, 0.5519, 0.7503], ["Sn", "1a", 0.5038, 0.0496, 0.2492], ["O", "1a", 0.0918, 0.5827, 0.0099], ["O", "1a", 0.2028, 0.8294, 0.7036], ["O", "1a", 0.2211, 0.8563, 0.2945], ["O", "1a", 0.2945, 0.3574, 0.2977], ["O", "1a", 0.314, 0.3401, 0.6999], ["O", "1a", 0.409, 0.0797, 0.9912], ["O", "1a", 0.589, 0.0175, 0.5094], ["O", "1a", 0.7061, 0.7706, 0.8011], ["O", "1a", 0.7149, 0.7445, 0.2088], ["O", "1a", 0.7893, 0.2393, 0.2022], ["O", "1a", 0.8164, 0.2696, 0.8008], ["O", "1a", 0.9098, 0.5251, 0.4929]], "relaxed_in": "r²SCAN+U (U = 1.7 eV on Mn)", "starting_structure": "a calculated one from the Alexandria database"}, "ground_state": {"method": "r²SCAN+U", "program": "dft", "energy_above_hull_meV_per_atom": 40}, "notes_on_the_results": {"notes": ["By their coarse meshes of k-points, the list's energies can be several meV off.", "The runs in the list of orders had another structure, spin state or filling of the orbitals than the ground state, so their energies don't measure the coupling of its spins.", "The crystal's relaxation began in space group Pc with 20 atoms in the primitive cell, and didn't keep that symmetry.", "The magnetic order is undecided, since an order that lay near or below parallel spins in rougher runs has no final run on this structure. The values are for the lowest that has one.", "This is the lowest state found from 13 collinear starts. The list's distances and energies, per Mn, are from rougher runs with fewer k-points, on the structure to which parallel spins first relaxed. With the two compared states relaxed and with the full k-points, the best other state (spins opposed in all of the pairs at 5.54 Å and 2/3 at 5.57 Å) lies 1.9 meV per Mn higher. The gap depends on the magnetic order: on the k-points of the final runs in r²SCAN+U, an order with opposed spins at +1.9 meV per Mn has a gap about 0.6 eV wider than the given order's. The list leaves out further states, from +1.6 up.", "Parallel spins gain 76 meV per Mn by a distortion that changes the crystal's symmetry, to which an opposed order led.", "Another order, which lay 0.2 meV per Mn below parallel spins in the rougher runs, has no final run on this state's structure. So their lead may be smaller.", "The electrons with a U may settle in several states, and this is the lowest that a search found in this cell. The orbitals with a U have less symmetry than the starting structure, and the atoms were free to follow."]}}